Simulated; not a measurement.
{"formula": "Ba2YSbO6", "space_group": "Fm-3m", "property": "point defect", "of": {"defect": "Zr on Y's site"}, "method": {"name": "HSE06 supercell at one k-point, with the atoms held where r²SCAN left them after a search in PBEsol, and corrected for its size", "program": "VASP 6.6.1, with our DFT code for the band gap and the permittivities, and pydefect 0.10.1 for the correction", "known_error": "Twenty donors' levels were 0.13 eV from measured ones on average, but the eight deeper than 0.1 eV were 0.3 off and the worst 1.2."}, "notes": ["Charges from +1 to −1 were calculated, in a supercell of 60 atoms whose images lie 10.3 Å apart. There, at one mean-value k-point, away from Γ, VASP relaxed eight defect structures with PBEsol, and then, with r²SCAN, the best at each charge that the defect held. A relaxation stops, often at its first step in the second functional, once it is predicted to gain under 4 meV more in the first or 8 meV in the second, and that gain is counted. One that runs out of steps may have up to 50 meV left. The size correction (after Kumagai and Oba) uses a static permittivity of 22.", "VASP then ran HSE06 on three of the defect's structures and on the perfect cell, with the atoms held. Those are the states that were stable in r²SCAN or might become so, and the hybrid hasn't tested any other charge. The valence-band top is the perfect cell's highest level, moved by r²SCAN's step from its k-point to the true top, and the gap of 5.7 eV is HSE06's by our DFT code. These values leave out spin–orbit coupling, which hardly changes the ground state's gap.", "Where Zr has a partly filled d or f shell, its levels are less sure, since its structures and spins are r²SCAN's, and a hybrid too can misplace such a shell.", "Only the nearest neighbours are listed, so longer bonds may be left out.", "The remaining notes are on the crystal's structure and ground state.", "The gap in r²SCAN is typically 20 to 30% too narrow, by our tests."], "caution": "Some of these results are doubtful; see the notes after them.", "structure": {"cell": {"a": 8.434}, "sites": [["Ba", "8c", 0.25, 0.25, 0.25], ["Y", "4a", 0, 0, 0], ["Sb", "4b", 0.5, 0.5, 0.5], ["O", "24e", 0.2639, 0, 0]], "relaxed_in": "r²SCAN", "starting_structure": "a calculated one from the Materials Project"}, "values": {"host_band_gap_eV": 5.72, "stable_charges": [1, -1], "transition_levels": [{"charges": "+1/-1", "above_valence_band_eV": 4.47, "below_conduction_band_eV": 1.25}]}, "ground_state": {"method": "r²SCAN", "program": "our DFT code", "energy_above_hull_meV_per_atom": 0, "magnetic_order": "none"}, "notes_on_the_results": {"notes": ["As the Fermi level rises through the gap, the defect's charge goes from +1 to −1. (+1/−1) lies 4.47 eV above the valence-band top and 1.25 eV below the conduction-band bottom. It takes more than one electron at once (negative U), and there the charge 0 lies 0.44 eV higher.", "Counting from the valence-band top, the study from r²SCAN's energies, in the same gap, has (+1/0) at 4.46 eV; (0/−1) unsettled at 4.68 eV. That study's energy at a charge of 0 isn't plain r²SCAN's, whose self-interaction tends to spread a carrier. The trapped electron's energy is taken from its orbital, as calculated in the same structure without that carrier. Not all of that study's levels are settled.", "At a charge of +1, it has 6 O at 2.12 Å, where Y had 6 O at 2.23 Å. At a charge of −1, it has 6 O at 1.89 to 2.18 Å, where Y had 6 O at 2.23 Å.", "With self-interaction taken out, the study in r²SCAN traps an electron 1.27 eV from the conduction-band bottom, at a charge of 0. Methods can differ by half an eV or more on such a carrier, even on one structure.", "HSE06 often makes so wide a gap too narrow, by a few tenths of an eV or, in the widest, by over 2 eV, so levels may lie further from one edge or both than is given, and one just inside the true gap may be missed."]}, "run_times": {"this_property": ["Our DFT code, HSE06 single point with band energies (10 atoms, 4×4×4 k-mesh, bands at 1 k-point): 16 s on 16 vCPUs (AMD EPYC).", "Our DFT code, r²SCAN single point with band energies (10 atoms, 5×5×5 k-mesh, bands at 4 k-points): 8 s on 4 vCPUs (Intel Xeon).", "Our DFT code, r²SCAN DFPT Γ-point phonons, permittivity and Born charges with their ground state (10 atoms, 4×4×4 k-mesh, further k-points of its own for the field's response): 40 s on 4 vCPUs (AMD EPYC).", "pydefect, finite-size charge corrections, 13 runs: 2 to 3 s each on 4 vCPUs, summing to 34 s.", "Its runs, timed or not, include those on the perfect crystal, and the semilocal search for the defect's structures."]}}